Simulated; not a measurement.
{"formula": "Na2AsI5", "space_group": "Cm", "property": "Bader charges", "method": {"name": "r²SCAN+rVV10, with Bader's analysis of the density", "program": "our DFT code", "known_error": "In our tests on over 100 crystals, our DFT code's and VASP's mean charges of an element differed by 0.01 e in the median, and by about 0.3 e at most, in perchlorates, where our DFT code's match a calculation with all the electrons."}, "notes": ["Sites are numbered by element in the order of the structure's list, and are given only where an element's atoms differ by 0.05 e or more.", "A Bader charge is not an oxidation state: in a salt it's usually smaller, and in an alloy it also counts how the atoms share the space.", "Our own script averages the atoms' charges, and gives any maximum of the density on a bond between two like atoms of a non-metal or metalloid to those atoms.", "The values leave out spin–orbit coupling.", "The remaining notes are on the crystal's structure and ground state.", "The gap of a halide in r²SCAN+rVV10 is typically 25 to 35% too narrow, by our tests.", "With spin–orbit coupling a gap in r²SCAN+rVV10 is usually too narrow, so it needn't be nearer the real one than the gap without."], "caution": "The crystal's structure or ground state is in some doubt; see the notes after the results.", "values": {"mean_charges_e": {"Na": 0.87, "As": 0.62, "I": -0.47}, "charges_of_unlike_sites_e": {"I1": -0.34, "I2": -0.49, "I3": -0.51, "I4": -0.51}, "mean_basin_volumes_Å3": {"Na": 11.1, "As": 19.5, "I": 53.2}}, "structure": {"cell": {"a": 11.501, "b": 10.224, "c": 6.168, "beta": 120.75}, "sites": [["Na", "4b", 0, 0.215, 0], ["As", "2a", 0.207, 0, 0.6158], ["I", "2a", 0.2226, 0, 1.0609], ["I", "2a", 0.4945, 0, 0.8335], ["I", "2a", 0.9188, 0, 0.2786], ["I", "4b", 0.2012, 0.28, 0.5695]], "relaxed_in": "r²SCAN+rVV10", "starting_structure": "a calculated one from the Alexandria database"}, "ground_state": {"method": "r²SCAN+rVV10", "program": "our DFT code", "energy_above_hull_meV_per_atom": 98, "magnetic_order": "none"}, "notes_on_the_results": {"notes": ["The remaining notes are on the crystal's structure and ground state.", "The crystal's relaxation moved far from the starting structure.", "Started from a learned potential's guess instead, DFT relaxes the crystal into another form, with space group Cm and 38.28 Å³ per atom, which is 6 meV per atom lower, and which the energy above the hull doesn't count."]}, "run_times": {"this_property": ["Our DFT code, r²SCAN+rVV10 single point with Bader charges (8 atoms, 150 k-points): 38 s on 4 vCPUs (AMD EPYC)."]}}